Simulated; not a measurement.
{"formula": "Cu3Mn3Te2O16", "space_group": "Cm", "property": "plasma frequency and Fermi velocity", "method": {"name": "r²SCAN+U (U = 3 eV on Cu and 1.7 eV on Mn)", "program": "The DFT code and BoltzTraP2 26.3.1", "known_error": "In our tests on 28 metals, its plasma frequencies missed the measured ones by 13% in the median and were mostly too high, most of all in the magnets Fe and FeSn, at 1.7 and 2.6 times the measured."}, "notes": ["BoltzTraP2 interpolated the bands from 580 irreducible k-points. The sums over the Fermi surface are at 300 K, without spin–orbit coupling. The plasma frequency is Drude's, unscreened. All electrons are taken to have one mean free path λ, which isn't calculated. Correlations that make electrons heavier are left out.", "These figures depend on the U, and this method can leave a real Mott insulator metallic.", "These are the figures of the magnetic order that is given, and can change much with that order.", "The remaining notes are on the crystal's structure and ground state.", "r²SCAN+U can choose the wrong magnetic order, or give one to a crystal that really has none."], "caution": "The crystal's structure or ground state is in some doubt; see the notes after the results.", "structure": {"cell": {"a": 10.295, "b": 5.681, "c": 9.158, "beta": 93.84}, "sites": [["Cu", "2a", 0, 0, 0], ["Cu", "4b", 0.0889, 0.2533, 0.497], ["Mn", "2a", 0.3384, 0, 0.5035], ["Mn", "4b", 0.2541, 0.2512, 0.9978], ["Te", "2a", 0.4958, 0, 0.7731], ["Te", "2a", 0.8474, 0, 0.2775], ["O", "2a", 0.0158, 0, 0.372], ["O", "2a", 0.1772, 0, 0.5854], ["O", "2a", 0.179, 0, 0.0928], ["O", "2a", 0.3366, 0, 0.8945], ["O", "2a", 0.4951, 0, 0.4081], ["O", "2a", 0.6387, 0, 0.6427], ["O", "2a", 0.6958, 0, 0.1223], ["O", "2a", 0.8251, 0, 0.8969], ["O", "4b", 0.0826, 0.2546, 0.8874], ["O", "4b", 0.2709, 0.2552, 0.378], ["O", "4b", 0.4058, 0.2727, 0.1273], ["O", "4b", 0.4056, 0.2196, 0.6433]], "relaxed_in": "r²SCAN+U (U = 3 eV on Cu and 1.7 eV on Mn)", "starting_structure": "a calculated one from the Materials Project"}, "values": {"plasma_frequency_eV": 0.87, "rms_fermi_velocity_1e5_m_per_s": 1.52, "resistivity_times_mean_free_path_1e-16_ohm_m2": 104, "lowest_plasma_frequency_eV": 0.28, "highest_plasma_frequency_eV": 1.37, "resistivity_times_mean_free_path_along_best_axis_1e-16_ohm_m2": 45.3, "resistivity_times_mean_free_path_along_worst_axis_1e-16_ohm_m2": 762, "spin_polarisation_of_current_percent": 100}, "ground_state": {"method": "r²SCAN+U", "program": "dft", "energy_above_hull_meV_per_atom": 116, "magnetic_order": "ferrimagnetic", "kind_of_order_is_decided_in_this_method": false}, "notes_on_the_results": {"notes": ["The plasma frequency is 1.37 eV along b, 0.58 along a and 0.28 normal to the ab plane, with a root mean square of 0.87.", "The resistivity times λ is 45.3 × 10⁻¹⁶ Ω m² along b, 181 along a and 762 normal to the ab plane, with a harmonic mean of 104.", "The mean plasma frequency is 0.87 eV for the majority spin and 0.00 eV for the minority spin, which add in squares. In these sums the two spins have 0.14 and 0.00 states per eV and atom. With one relaxation time, the current's spin polarisation is 100%, in favour of the majority spin.", "The remaining notes are on the crystal's structure and ground state.", "The magnetic order is undecided, since the lowest states are too close to rank with confidence.", "Against the structure on which the magnetic orders were first compared, the lowest one's relaxation shifts atoms by up to 0.14 Å.", "The crystal comes out as a metal with its U, which suits insulators: a U favours moments, and an order of charges or orbitals that would open a gap can be missed."]}, "run_times": {"this_property": ["r²SCAN+U single point with band energies, 6 runs (24 atoms, 384 k-points, spin-polarised): from 2.4 min (bands at 86 k-points) to 3.2 min (bands at 320 k-points) on 16 vCPUs, summing to 17 min.", "BoltzTraP2, band interpolation and Boltzmann transport, 3 runs (24 atoms, 4 bands): from 2 s (86 irreducible k-points) to 4 s (580 irreducible k-points) on 4 vCPUs (AMD EPYC), summing to 9 s.", "Together these used 4.6 vCPU-hours."]}}